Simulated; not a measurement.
{"formula": "LaAcI4", "space_group": "P2/m", "property": "relaxed structure and formation energy", "method": {"name": "r²SCAN+rVV10", "program": "our DFT code", "known_error": "On layered crystals in our tests, it missed measured formation enthalpies by 0.08 eV per atom and volumes by 1.9% on average."}, "notes": ["A learned potential took the relaxation's first steps, and DFT finished it. No distortion of lower symmetry was looked for, except any that an order of spins or orbitals brings, so the crystal may be unstable against one.", "The values with spin–orbit coupling rest on a further run, with no atom moved. All the others leave it out. In our tests on six compounds, our DFT code and VASP differed by 0.01 eV per atom on average in the coupling's effect on the formation energy.", "The hull is built from a list of measured and predicted phases of these elements, in the same method. Most of those were relaxed by a learned potential and then loosely by DFT, which in a few left the potential's cell as it was.", "The states at the Fermi level are averaged over about 0.1 eV.", "A label such as I1 counts that element's sites, in the structure's order.", "The formation energy is relative to double hcp La, fcc Ac and solid I₂.", "Our list of phases has no other structure of this formula, so none was compared.", "Actinium has no stable isotope, so this crystal is radioactive."], "caution": "Some of these results are doubtful; see the notes after them.", "values": {"formation_energy_eV_per_atom": -1.556, "energy_above_hull_meV_per_atom": 105, "cohesive_energy_eV_per_atom": 3.87, "band_gap_eV": 0.0, "states_at_fermi_level_per_eV_per_atom": 0.7, "unenhanced_sommerfeld_coefficient_mJ_per_K2_per_mol_of_atoms": 1.65, "density_g_per_cm3": 5.82, "volume_Å3_per_atom": 41.55, "magnetic_order": "none", "formation_energy_with_spin_orbit_eV_per_atom": -1.539, "band_gap_with_spin_orbit_eV": 0.0, "states_at_fermi_level_with_spin_orbit_per_eV_per_atom": 0.71, "dimensions_of_bonding": 2, "is_polar": false, "nearest_neighbours_Å": {"La–I": 3.25, "Ac–I": 3.31}, "neighbours": {"La": "6 I (4 at 3.25 and 2 at 3.26 Å) [LaI₆ octahedron, angles 81 to 99°]", "Ac": "6 I (2 at 3.31 and 4 at 3.32 Å) [AcI₆ octahedron, angles 82 to 98°]", "I1": "1 La at 3.26 Å and 2 Ac at 3.32 Å", "I2": "2 La at 3.25 Å and 1 Ac at 3.31 Å"}, "lowest_mixture_of_other_formulas": [{"formula": "AcI3", "space_group": "P6_3/m", "share_of_atoms": 0.667, "formation_energy_eV_per_atom": -1.845, "structure_is_by_analogy": true}, {"formula": "LaI", "space_group": "P6_3/mmc", "share_of_atoms": 0.333, "formation_energy_eV_per_atom": -1.293, "structure_is_from": "the Materials Project"}], "energy_above_that_mixture_meV_per_atom": 105}, "structure": {"cell": {"a": 7.51, "b": 4.342, "c": 8.041, "beta": 108.05}, "sites": [["La", "1a", 0, 0, 0], ["Ac", "1e", 0.5, 0.5, 0], ["I", "2m", 0.2335, 0, 0.7186], ["I", "2n", 0.2509, 0.5, 0.2754]], "relaxed_in": "r²SCAN+rVV10", "before_relaxation": {"source": "a calculated one from the Alexandria database", "space_group": "P2/m", "cell": {"a": 7.59, "b": 4.373, "c": 8.606, "beta": 106.14}, "sites": [["La", "1a", 0, 0, 0], ["Ac", "1e", 0.5, 0.5, 0], ["I", "2m", 0.2433, 0, 0.7397], ["I", "2n", 0.2396, 0.5, 0.2536]]}}, "notes_on_the_results": {"notes": ["Through its 6 I, La shares edges with 2 La and 4 Ac. Through its 6 I, Ac shares edges with 4 La and 2 Ac.", "The strongest bonds, judged by their lengths, form layers, and the shortest contact between those is I–I at 4.13 Å.", "Weak moments appear on a coarse mesh of k-points, but not on the finest.", "In our runs, under 1% of the halogen-rich crystals that began from a measured structure were metals without moments. So the real crystal may distort, split its valences or take moments, and have a gap, though HSE06 seldom opened one in such a metal's own structure."]}, "run_times": {"relaxation_and_ground_state": ["The learned potential PET-MAD, first guess at the structure, which DFT may not use (6 atoms): 11 s on 4 vCPUs (AMD EPYC).", "Our DFT code, r²SCAN+rVV10 single point, 9 runs (6 atoms): from 12 s (80 k-points, light settings) to 89 s (96 k-points, spin-polarised, light settings) on 4 vCPUs (AMD EPYC), summing to 8.1 min.", "Our DFT code, r²SCAN+rVV10 single point, 4 runs (12 atoms, spin-polarised, light settings): from 24 s (48 k-points) to 40 s (40 k-points) on 16 vCPUs, summing to 2.1 min.", "Our DFT code, r²SCAN+rVV10 relaxation, 3 runs (6 atoms, spin-polarised): from 2.2 min (360 k-points, 6 steps) to 8.1 min (150 k-points, 11 steps) on 16 vCPUs, summing to 16 min.", "Our DFT code, r²SCAN+rVV10 single point with band energies (6 atoms, 200 k-points, bands at 270 k-points): 19 s on 16 vCPUs (AMD EPYC).", "Our DFT code, r²SCAN+rVV10 single point with density of states (6 atoms, 80 k-points, 640-point k-mesh for the density of states): 15 s on 16 vCPUs (AMD EPYC).", "Our DFT code, r²SCAN+rVV10+SOC single point with density of states (6 atoms, 80 k-points, 640-point k-mesh for the density of states): 3.8 min on 16 vCPUs (Intel Xeon).", "Together these used 6.7 vCPU-hours."]}}